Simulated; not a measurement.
{"formula": "CdZnO2", "space_group": "Cm", "property": "relaxed structure and formation energy", "method": {"name": "r²SCAN", "program": "dft", "known_error": "On oxides and halides in our tests, it missed measured formation enthalpies by 0.07 eV per atom and volumes by 1% on average. Its competing phases and elements may have used any of our builds. Put on one zero, their energies agreed within 0.13 meV per atom in nine of ten, but about one magnetic run in fifty ended in another state."}, "notes": ["A learned potential took the relaxation's first steps, and DFT finished it. No distortion of lower symmetry was looked for, except any that an order of spins or orbitals brings, so the crystal may be unstable against one.", "The hull is built from a list of measured and predicted phases of these elements, in the same method. Most of those were relaxed by a learned potential and then loosely by DFT, which in a few left the potential's cell as it was.", "A label such as Cd1 counts that element's sites, in the structure's order.", "The formation energy is relative to hcp Cd, hcp Zn and O₂ molecules.", "The gap of an oxide of Zn, Cd, In or tetravalent Sn in r²SCAN is often half the real one."], "caution": "Some of these results are doubtful; see the notes after them.", "structure": {"cell": {"a": 12.443, "b": 3.156, "c": 5.298, "beta": 89.41}, "sites": [["Cd", "2a", 0, 0, 0], ["Cd", "2a", 0.2399, 0, 0.0548], ["Zn", "2a", 0.3644, 0, 0.4908], ["Zn", "2a", 0.6288, 0, 0.538], ["O", "2a", 0.2176, 0, 0.6429], ["O", "2a", 0.4862, 0, 0.7007], ["O", "2a", 0.615, 0, 0.1701], ["O", "2a", 0.8548, 0, 0.2432]], "relaxed_in": "r²SCAN", "before_relaxation": {"source": "a calculated one from the Alexandria database", "space_group": "Cm", "cell": {"a": 12.651, "b": 3.208, "c": 5.401, "beta": 90.03}, "sites": [["Cd", "2a", 0, 0, 0], ["Cd", "2a", 0.2396, 0, 0.056], ["Zn", "2a", 0.366, 0, 0.491], ["Zn", "2a", 0.6309, 0, 0.5396], ["O", "2a", 0.2203, 0, 0.6444], ["O", "2a", 0.4888, 0, 0.7012], ["O", "2a", 0.6157, 0, 0.1729], ["O", "2a", 0.8567, 0, 0.2432]]}}, "values": {"formation_energy_eV_per_atom": -1.362, "energy_above_hull_meV_per_atom": 85, "cohesive_energy_eV_per_atom": 3.42, "band_gap_eV": 0.4, "gap_is_direct": true, "least_direct_gap_eV": 0.4, "density_g_per_cm3": 6.7, "volume_Å3_per_atom": 13.0, "magnetic_order": "none", "dimensions_of_bonding": 3, "is_polar": true, "nearest_neighbours_Å": {"Zn–O": 1.89, "Cd–O": 2.2}, "neighbours": {"Cd1": "5 O (1 at 2.21, 2 at 2.24 and 2 at 2.32 Å) and 1 Cd at 3.00 Å [CdO₅ square pyramid]", "Cd2": "5 O (1 at 2.20, 2 at 2.29 and 2 at 2.36 Å), 1 Zn at 2.79 Å and 3 Cd (1 at 3.00 and 2 at 3.16 Å) [CdO₅ square pyramid]", "Zn1": "4 O (1 at 1.89, 1 at 1.99 and 2 at 2.06 Å) and 1 Cd at 2.79 Å [ZnO₄ tetrahedron, angles 100 to 120°]", "Zn2": "4 O (1 at 1.96, 1 at 1.97 and 2 at 2.01 Å) [ZnO₄ tetrahedron, angles 104 to 112°]", "O1": "3 Zn (1 at 1.99 and 2 at 2.01 Å) and 1 Cd at 2.20 Å", "O2": "2 Zn at 1.89 and 1.97 Å (118° apart) and 2 Cd at 2.24 Å", "O3": "1 Zn at 1.96 Å and 4 Cd (2 at 2.29 and 2 at 2.32 Å)", "O4": "2 Zn at 2.06 Å and 3 Cd (1 at 2.21 and 2 at 2.36 Å)"}, "shortest_distances_of_other_pairs_Å": {"Zn–Zn": 3.16}, "lowest_mixture_of_other_formulas": [{"formula": "CdO", "space_group": "Fm-3m", "share_of_atoms": 0.5, "formation_energy_eV_per_atom": -1.257, "structure_is_from": "the Materials Project"}, {"formula": "ZnO", "space_group": "P6_3mc", "share_of_atoms": 0.5, "formation_energy_eV_per_atom": -1.636, "structure_is_from": "the Materials Project"}], "energy_above_that_mixture_meV_per_atom": 85}, "notes_on_the_results": {"notes": ["With a gap as narrow as this crystal's, r²SCAN can put the wrong valley lowest, as it does in Ge.", "Through its 5 O, Cd1 shares edges with 3 Cd, and corners with 4 Cd (Cd–O–Cd 104 to 142°) and 8 Zn. Through its 5 O, Cd2 shares edges with 3 Cd and 1 Zn, and corners with 4 Cd (Cd–O–Cd 104 to 142°) and 7 Zn. Through its 4 O, Zn1 shares an edge with 1 Cd, and corners with 7 Cd and 5 Zn (Zn–O–Zn 100 to 118°). Through its 4 O, Zn2 shares corners with 8 Cd and 5 Zn (Zn–O–Zn 104 to 118°).", "Another structure of this formula, one from Alexandria in space group Pna2_1, lies 44 meV per atom below the crystal. That structure has a formation energy of −1.405 eV per atom and 13.8 Å³ per atom, and is listed with 16 atoms in its primitive cell. On its own mesh of k-points, that structure's gap is 0.5 eV in r²SCAN (a full calculation, which looks between those k-points, may find it up to 1 eV narrower, or closed).", "No moments survive from a start with parallel spins.", "The band gap is direct, at Γ."]}, "run_times": {"relaxation_and_ground_state": ["The learned potential PET-MAD, first guess at the structure, which DFT may not use (8 atoms): 12 s on 4 vCPUs (AMD EPYC).", "r²SCAN single point, 3 runs (8 atoms): from 14 s (120 k-points, spin-polarised) to 17 s (384 k-points) on 4 vCPUs (AMD EPYC), summing to 46 s.", "r²SCAN relaxation (8 atoms, 162 k-points, 5 steps): 23 s on 4 vCPUs (AMD EPYC).", "r²SCAN single point with band energies (8 atoms, 240 k-points, bands at 315 k-points): 10 s on 16 vCPUs (AMD EPYC).", "r²SCAN single point with band energies (8 atoms, 240 k-points, bands at 5 k-points): 11 s on 4 vCPUs (AMD EPYC).", "Together these used 8.8 vCPU-minutes."]}}